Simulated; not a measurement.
{"formula": "CaTi8S16", "space_group": "P-3m1", "property": "band gap", "method": {"name": "HSE06, without phonons or spin–orbit coupling", "program": "dft", "known_error": "In our tests HSE06 closed several narrow gaps, of up to 0.3 eV, and an optical one of 0.75 eV. A zero can also be false where the real crystal has a lower symmetry."}, "notes": ["The calculation keeps the crystal's symmetry, so it could miss a gap that needs orbitals or charges to order, or atoms to pair."], "structure": {"cell": {"a": 6.824, "c": 12.525}, "sites": [["Ca", "1a", 0, 0, 0], ["Ti", "2c", 0, 0, 0.2772], ["Ti", "6i", 0.4978, 0.5022, 0.2719], ["S", "2d", "1/3", "2/3", 0.1562], ["S", "2d", "1/3", "2/3", 0.619], ["S", "6i", 0.167, 0.833, 0.843], ["S", "6i", 0.1673, 0.8327, 0.3846]], "relaxed_in": "r²SCAN+rVV10", "starting_structure": "a calculated one from the Materials Project"}, "values": {"band_gap_eV": 0.0}, "ground_state": {"method": "r²SCAN+rVV10", "program": "dft", "energy_above_hull_meV_per_atom": 0, "band_gap_eV": 0.0, "magnetic_order": "none"}, "run_times": {"this_property": ["HSE06 single point with band energies (25 atoms, 36 k-points, bands at 5 k-points): 52 s on 16 vCPUs (AMD EPYC).", "HSE06 single point (25 atoms, 36 k-points): 26 s on 16 vCPUs (AMD EPYC).", "Together these used 21 vCPU-minutes."]}}